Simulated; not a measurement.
{"step": "CpH* → (Cp)* + H*", "abbreviations": {"CpH": "cyclopentadiene, C5H6", "Cp": "cyclopentadienyl, C5H5"}, "face": "MnP-type RhSi(011)", "about": "Part of a network of reactions for the thermal atomic layer deposition of RhSi on itself. The slab was cut from the crystal at rev-vdW-DF2's lattice (a = 5.570, b = 3.107, c = 6.393 Å), and is 7.0 Å thick, with its lowest 50% of atoms held and Si outermost. In rev-vdW-DF2 it had the lowest surface energy of 38 endings of 9 low-index faces that aren't polar, each in its smallest cell, at chemical potentials midway between those of the film's equilibria with its two neighbouring solids. In rev-vdW-DF2's tests of this slab with Cl, CO and an adatom, a finer k-mesh than the energies' moved an energy of adsorption by up to 0.02 eV (1.2%), and more held layers by 0.05 eV (3.8%), where the percentages are of those energies' mean size. The film is taken to be this form of the crystal, though it may grow in another, or be amorphous.", "method": "Plane-wave PAW DFT in our DFT code. rev-vdW-DF2 made the structures and vibrations, from starts that learned potentials proposed, and r²SCAN+rVV10, optB88-vdW and RPBE are single points on those structures. optB88-vdW is close kin to rev-vdW-DF2, so their agreement shows little, and RPBE has no dispersion, so it binds large fragments too weakly. A star marks what is adsorbed. Each fragment is alone in its cell on a clean face, where a film that grows is crowded and rough. Energies are electronic, with no zero-point energy unless they say so. The slab is Rh48Si48, with its lowest 48 atoms held, in a cell of 1.58 nm² by 25 Å, with a dipole correction. Its k-mesh is 2×2 shifted for structures and 2×2 shifted for energies, which are extrapolated from a Gaussian smearing of 0.2 eV. Each energy had a search for lower electronic states. rev-vdW-DF2's also tested for a magnet, and the other methods have spin only where it found one. Wavenumbers are with the slab held still, so by the reduced mass the stretch of a bond to one of its atoms is too low, by up to about half where that atom is much the lighter. Reactants and products are each at their lowest found, and apart, from runs that aren't among those timed here. Free molecules and solids were relaxed in rev-vdW-DF2 too, in cells and meshes of their own, and each method has one cutoff for them and the slab. Atoms count as bonded within 1.22 times the sum of their covalent radii plus 0.1 Å, and hollows of different stacking aren't told apart.", "search": "The learned potential PET-MAD began 18 scans and 40 guesses with the bonds half made, and refined the lowest, which it also tried at 24 other places. Another learned potential climbed from 32 copies of the lowest tops. DFT tried 3 of the lowest paths, and a lower one may exist. Moves between sites and conformers are taken to be faster than the step. One calculator jumped between all these structures, which is the likely cause of any warning on its trajectory's energy.", "known_errors": ["Against 15 barriers of small molecules on Ru, Rh, Ir and NiAl, derived from measurements (three are those of functionals that match molecular beams, one of them RPBE), the mean absolute error was 0.41 eV (46% of the mean size) in rev-vdW-DF2, 0.50 (55%) in r²SCAN+rVV10, 0.35 (39%) in optB88-vdW and 0.16 (18%) in RPBE. On average rev-vdW-DF2 put the 7 from the gas 0.56 eV (77%) too low, the 5 splittings on the surface 0.29 eV (31%) too low and the 3 recombinations 0.28 eV (22%) too high. In rev-vdW-DF2, 29 differences between them of over 0.2 eV (0.87 on average) were 58% off, and 86% had the right sign. So rev-vdW-DF2 missed our pass mark (0.2 eV and 25%, with differences under 50% off and 85% right in sign). RPBE met it. Trends between faces are barely tested. No measured case had a halogen, a precursor or a large ligand, or was on Mo or a silicide.", "A random 162 steps were searched again on PET-MAD alone, about three times as hard and from another seed. In rev-vdW-DF2 its top was over 0.1 eV lower (about 14% of a typical barrier) in 24, and that much higher in 11. Only 10 of the lower ones were converged saddles that lead to the products, and those were at most 0.5 eV lower.", "As a test of the program alone, VASP made r²SCAN+rVV10 single points on the same structures for 1099 steps of smaller fragments without spin. Its barriers differed from our DFT code's by a mean 0.004 eV (0.6% of their mean size), and by at most 0.03."], "outcome": "The top is a saddle that was converged on DFT's forces, with a negative curvature along its mode. DFT relaxations from its two sides gave the structures before and after it. Those could stop at 0.05 eV/Å, so either may be a shelf and no true minimum.", "top_above_the_reactants_eV": {"rev-vdW-DF2": 1.07, "r²SCAN+rVV10": 1.15, "optB88-vdW": 1.15, "RPBE": 1.18, "range": "0.11 eV, 10% of their mean size (0.08 eV without RPBE)"}, "top_above_the_free_molecule_eV": {"rev-vdW-DF2": -0.7, "r²SCAN+rVV10": -0.86, "optB88-vdW": -0.6, "RPBE": 0.54, "range": "1.40 eV, 207% of their mean size (0.26 eV without RPBE)", "signs": "differ, but only by RPBE's"}, "reaction_energy_eV": {"rev-vdW-DF2": 0.48, "r²SCAN+rVV10": 0.51, "optB88-vdW": 0.42, "RPBE": 0.36, "range": "0.15 eV, 34% of their mean size (0.09 eV without RPBE)", "signs": "agree"}, "rates": {"about": "By transition-state theory, at kT/h over the highest in free energy of the top and the two sides, with no tunnelling, diffusion or count of equivalent paths. Where two fragments meet, a constant is per site, and is to be multiplied by both coverages. The adsorbate's atoms vibrate harmonically on a rigid slab, with imaginary modes and those under 50 cm⁻¹ raised to that, which understates the entropy of what is loosely bound.", "°C": [200, 300, 400], "forward": {"rev-vdW-DF2_zero_point_change_to_the_top_eV": -0.2, "rev-vdW-DF2_prefactor_over_the_top_at_300_°C_per_s": "1.5e+13", "log10_rate_constant_per_s": {"rev-vdW-DF2": [3.7, 5.5, 6.7], "r²SCAN+rVV10": [2.9, 4.8, 6.1], "optB88-vdW": [2.9, 4.7, 6.1], "RPBE": [2.6, 4.6, 5.9], "range": [1.1, 0.9, 0.8], "range_without_RPBE": [0.8, 0.8, 0.6]}}, "backward": {"rev-vdW-DF2_zero_point_change_to_the_top_eV": -0.08, "rev-vdW-DF2_prefactor_over_the_top_at_300_°C_per_s": "9.0e+11", "log10_rate_constant_per_s": {"rev-vdW-DF2": [6.4, 7.4, 8.1], "r²SCAN+rVV10": [6.0, 7.0, 7.8], "optB88-vdW": [4.9, 6.1, 7.0], "RPBE": [4.1, 5.5, 6.5], "range": [2.3, 1.9, 1.6], "range_without_RPBE": [1.5, 1.3, 1.1]}}, "from_the_gas": {"about": "Of an ideal gas that is trapped at every collision, and then either leaves or takes this step, on 15 sites a nm².", "collisions_per_site_and_s_at_10_Pa": [9900.0, 9000.0, 8300.0], "log10_chance_per_collision": {"rev-vdW-DF2": [0.0, 0.0, 0.0], "r²SCAN+rVV10": [0.0, 0.0, 0.0], "optB88-vdW": [0.0, 0.0, -0.2], "RPBE": [-9.8, -8.9, -8.2], "range": [9.8, 8.9, 8.2], "range_without_RPBE": [0.0, 0.0, 0.2]}}}, "in_rev-vdW-DF2": {"apart": {"CpH*": "C to 1 Rh (×2); C to 1 Si (×2)", "(Cp)*": "C to 1 Si", "H*": "H to 1 Si"}, "along_the_path": {"before": {"eV_against_the_top_on_the_structures_mesh": -1.07, "parting_C7–H8_Å": 1.1, "bonded": "C to 1 Rh (×2); C to 1 Si (×2)"}, "top": {"eV_against_the_top_on_the_structures_mesh": 0.0, "parting_C7–H8_Å": 1.64, "bonded": "C to 1 Rh; C to 1 Si (×2); H to 1 Rh"}, "after": {"eV_against_the_top_on_the_structures_mesh": -0.54, "parting_C7–H8_Å": 3.26, "bonded": "C to 1 Rh; C to 1 Si; H to 2 Rh"}}, "at_the_top": {"bonds_to_the_slab_Å": {"C3–Rh(s)": [2.48], "C5–Si(s)": [1.99], "H8–Rh(s)": [1.69], "C10–Si(s)": [2.03]}, "own_bonds_Å": {"C1–C3": 1.38, "C3–C5": 1.5, "C5–C7": 1.48, "C1–C10": 1.49, "C7–C10": 1.47}, "bader_charge_e": -0.91, "bader_charges_e": {"C1": -0.08, "C3": -0.08, "C5": -0.5, "C7": -0.05, "C10": -0.46}, "work_function_eV": {"clean": 4.84, "with_it": 4.34}, "d_band_centre_of_the_bonded_atoms_when_clean_eV": -2.06, "largest_move_of_a_slab_atom_Å": 0.21, "wavenumbers_cm-1": "785i 98 141 187 207 316 402 553 599 731 742 780 785 817 831 881 886 907 930 955 1008 1067 1204 1233 1252 1325 1376 1436 3002 3042 3102 3103 3119", "structure_Å": "C1 0.00 0.00 1.93; H2 0.16 -1.08 1.92; C3 0.99 0.97 1.84; H4 2.06 0.77 1.81; C5 0.40 2.33 2.05; H6 0.88 2.99 2.78; C7 -1.05 2.08 2.25; H8 -1.69 2.67 0.86; H9 -1.70 2.76 2.80; C10 -1.33 0.64 2.14; H11 -2.06 0.18 2.82; Rh(s) 0.43 0.60 -0.55; Si(s) 0.63 2.99 0.19; Rh(s) -1.58 2.60 -0.83; Si(s) -1.84 0.33 0.20"}}, "notes": ["No barrier was sought between the gas and its adsorbed state."], "run_times": ["a search for a fragment's poses with the learned potential PET-MAD (107 atoms): 566 s on 16 vCPUs (AMD EPYC).", "a search for a step's saddles with the learned potential PET-MAD (107 atoms): 549 s on 16 vCPUs (AMD EPYC).", "rev-vdW-DF2 search for a saddle and its ends in our DFT code, with the learned potential PET-MAD choosing the steps (107 atoms): 1,453 s on 16 vCPUs (AMD EPYC).", "rev-vdW-DF2 relaxation of a slab in our DFT code (96 atoms): 34 s on 16 vCPUs (AMD EPYC).", "rev-vdW-DF2 single point on a slab in our DFT code, with a search for lower electronic states, 3 runs (96 to 107 atoms): 30 to 410 s each on 16 vCPUs (AMD EPYC).", "r²SCAN+rVV10 single point on a slab in our DFT code, with a search for lower electronic states, 2 runs (96 to 107 atoms): 138 to 307 s each on 16 vCPUs (AMD EPYC).", "optB88-vdW single point on a slab in our DFT code, with a search for lower electronic states, 2 runs (96 to 107 atoms): 26 to 82 s each on 16 vCPUs (AMD EPYC, Intel Xeon).", "RPBE single point on a slab in our DFT code, with a search for lower electronic states, 2 runs (96 to 107 atoms): 19 to 43 s each on 16 vCPUs (AMD EPYC).", "searches for saddles and their ends with a learned potential, and not DFT (107 atoms): 27 s on one shared H100.", "rev-vdW-DF2 force constants of an adsorbate by finite differences in our DFT code, 2 runs (107 atoms): 805 to 901 s each on 16 vCPUs (AMD EPYC)."]}